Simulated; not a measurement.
{"series": "Ions by the loss of Cp from ZrCpMeₙ, in the gas", "what_changes": "the number of Me ligands, n", "about": "These values are gathered from the members' own records, and the series may have further members that aren't given here. A pair of members is compared in the methods that have both. The methods disagree on it if two put it in opposite orders, each by more than any stated margin, and it's otherwise too close to tell if one is within that margin. Signs are counted likewise. A percentage is null where the mean size is within the margin. Agreement between methods doesn't show that they're right.", "quantities": [{"quantity": "the threshold at 0 K of dissociative attachment, with the electron on what is lost, in eV", "methods_and_checks": ["A threshold is the least energy that an electron has to bring for the parts at rest, with no barrier or resonance calculated, and a negative one means that the step gives out energy. Single points in PySCF, in a triple-zeta basis with diffuse functions (quadruple zeta for CCSD(T)), on ωB97X-D3(BJ) structures, with a shared spin–orbit shift and, unless the value is vertical, zero-point energy. A member may never have been made. Each ion has the lowest form that any start reached. Other isomers weren't searched for, and may lie lower. Thresholds of attachment aren't checked against measurements."], "members": [{"member": "e⁻ + ZrCp → Zr + Cp⁻", "note": "The doublet of ZrCp lies too close to its quartet to be sure of its spin. One determinant may give only part of the spin–orbit lowering of the free Zr, so thresholds that produce it may be too high.", "ωB97M-V": 2.2, "PBE0-D3(BJ)": 2.71, "r²SCAN-D4": 2.6, "B2GP-PLYP-D3(BJ)": 2.26, "CCSD(T)": 2.22}, {"member": "e⁻ + ZrCpMe → ZrMe + Cp⁻", "note": "The methods disagree on the spin of ZrMe: the quartet is lower in PBE0-D3(BJ) and r²SCAN-D4, by up to 0.15 eV. The relaxed ZrMe is taken as the doublet in every method. In the reference determinant of CCSD(T), ZrMe is a mixture of spins (⟨S²⟩ is 1.03, against 0.75 for a pure doublet), which makes CCSD(T) and B2GP-PLYP-D3(BJ) less sure.", "ωB97M-V": 2.71, "PBE0-D3(BJ)": 2.89, "r²SCAN-D4": 2.78, "B2GP-PLYP-D3(BJ)": 2.91, "CCSD(T)": 2.8}, {"member": "e⁻ + ZrCpMe2 → ZrMe2 + Cp⁻", "note": "The singlet of ZrMe2 lies too close to its triplet to be sure of its spin.", "ωB97M-V": 2.84, "PBE0-D3(BJ)": 2.71, "r²SCAN-D4": 2.61, "B2GP-PLYP-D3(BJ)": 2.9, "CCSD(T)": 2.94}, {"member": "e⁻ + ZrCpMe3 → ZrMe3 + Cp⁻", "ωB97M-V": 2.72, "PBE0-D3(BJ)": 2.6, "r²SCAN-D4": 2.51, "B2GP-PLYP-D3(BJ)": 2.81}], "agreement": {"margin": 0.05, "all methods": {"on_each_member's_sign": {"agree": 4, "disagree": 0}, "on_each_pair's_order": {"agree": 2, "disagree": 2, "too_close_to_tell": 2}}, "PBE0-D3(BJ) against ωB97M-V": {"on_each_member's_sign": {"agree": 4, "disagree": 0}, "on_each_pair's_order": {"agree": 2, "disagree": 2, "too_close_to_tell": 2}, "mean_difference": 0.11, "mean_absolute_difference_as_percent_of_the_mean_size": 9.0, "mean_absolute_difference_in_changes_between_members_as_percent_of_their_mean_size": 115.0}, "r²SCAN-D4 against ωB97M-V": {"on_each_member's_sign": {"agree": 4, "disagree": 0}, "on_each_pair's_order": {"agree": 2, "disagree": 2, "too_close_to_tell": 2}, "mean_difference": 0.0075, "mean_absolute_difference_as_percent_of_the_mean_size": 8.7, "mean_absolute_difference_in_changes_between_members_as_percent_of_their_mean_size": 112.4}, "B2GP-PLYP-D3(BJ) against ωB97M-V": {"on_each_member's_sign": {"agree": 4, "disagree": 0}, "on_each_pair's_order": {"agree": 4, "disagree": 0, "too_close_to_tell": 2}, "mean_difference": 0.102, "mean_absolute_difference_as_percent_of_the_mean_size": 3.9, "mean_absolute_difference_in_changes_between_members_as_percent_of_their_mean_size": 23.3}, "CCSD(T) against ωB97M-V": {"on_each_member's_sign": {"agree": 3, "disagree": 0}, "on_each_pair's_order": {"agree": 3, "disagree": 0}, "mean_difference": 0.07, "mean_absolute_difference_as_percent_of_the_mean_size": 2.7, "mean_absolute_difference_in_changes_between_members_as_percent_of_their_mean_size": 12.5}}}, {"quantity": "the threshold at 0 K of dissociative ionisation, in eV", "methods_and_checks": ["A threshold is the least energy that an electron has to bring for the parts at rest, with no barrier or resonance calculated, and a negative one means that the step gives out energy. Single points in PySCF, in a triple-zeta basis with diffuse functions (quadruple zeta for CCSD(T)), on ωB97X-D3(BJ) structures, with a shared spin–orbit shift and, unless the value is vertical, zero-point energy. A member may never have been made. Each ion has the lowest form that any start reached. Other isomers weren't searched for, and may lie lower. The check that follows covers only the members that are marked as within it. On 16 measured thresholds of dissociative ionisation (of halomethanes, three hydrides and three carbonyls), ωB97M-V is off by a mean of 0.25 eV (2.1%), which passes the limit of 3% that was set beforehand, as do its trends."], "members": [{"member": "e⁻ + ZrCp → Zr⁺ + Cp + 2 e⁻", "note": "The doublet of ZrCp lies too close to its quartet to be sure of its spin. One determinant may give only part of the spin–orbit lowering of the free Zr⁺, so thresholds that produce it may be too high.", "ωB97M-V": 10.54, "PBE0-D3(BJ)": 10.77, "r²SCAN-D4": 10.65, "B2GP-PLYP-D3(BJ)": 10.61, "CCSD(T)": 10.66}, {"member": "e⁻ + ZrCpMe → ZrMe⁺ + Cp + 2 e⁻", "ωB97M-V": 10.69, "PBE0-D3(BJ)": 10.7, "r²SCAN-D4": 10.61, "B2GP-PLYP-D3(BJ)": 10.84, "CCSD(T)": 10.89}, {"member": "e⁻ + ZrCpMe2 → ZrMe2⁺ + Cp + 2 e⁻", "ωB97M-V": 10.74, "PBE0-D3(BJ)": 10.63, "r²SCAN-D4": 10.51, "B2GP-PLYP-D3(BJ)": 10.86, "CCSD(T)": 10.92}, {"member": "e⁻ + ZrCpMe3 → ZrMe3⁺ + Cp + 2 e⁻", "ωB97M-V": 10.78, "PBE0-D3(BJ)": 10.6, "r²SCAN-D4": 10.47, "B2GP-PLYP-D3(BJ)": 10.92}], "agreement": {"margin": 0.05, "all methods": {"on_each_member's_sign": {"agree": 4, "disagree": 0}, "on_each_pair's_order": {"agree": 0, "disagree": 4, "too_close_to_tell": 2}}, "PBE0-D3(BJ) against ωB97M-V": {"on_each_member's_sign": {"agree": 4, "disagree": 0}, "on_each_pair's_order": {"agree": 0, "disagree": 4, "too_close_to_tell": 2}, "mean_difference": -0.0125, "mean_absolute_difference_as_percent_of_the_mean_size": 1.2, "mean_absolute_difference_in_changes_between_members_as_percent_of_their_mean_size": 175.3}, "r²SCAN-D4 against ωB97M-V": {"on_each_member's_sign": {"agree": 4, "disagree": 0}, "on_each_pair's_order": {"agree": 0, "disagree": 3, "too_close_to_tell": 3}, "mean_difference": -0.127, "mean_absolute_difference_as_percent_of_the_mean_size": 1.7, "mean_absolute_difference_in_changes_between_members_as_percent_of_their_mean_size": 183.1}, "B2GP-PLYP-D3(BJ) against ωB97M-V": {"on_each_member's_sign": {"agree": 4, "disagree": 0}, "on_each_pair's_order": {"agree": 4, "disagree": 0, "too_close_to_tell": 2}, "mean_difference": 0.12, "mean_absolute_difference_as_percent_of_the_mean_size": 1.1, "mean_absolute_difference_in_changes_between_members_as_percent_of_their_mean_size": 33.8}, "CCSD(T) against ωB97M-V": {"on_each_member's_sign": {"agree": 3, "disagree": 0}, "on_each_pair's_order": {"agree": 2, "disagree": 0, "too_close_to_tell": 1}, "mean_difference": 0.167, "mean_absolute_difference_as_percent_of_the_mean_size": 1.6, "mean_absolute_difference_in_changes_between_members_as_percent_of_their_mean_size": 40.0}}}, {"quantity": "the threshold at 0 K of dissociative attachment, with the electron on what remains, in eV", "methods_and_checks": ["A threshold is the least energy that an electron has to bring for the parts at rest, with no barrier or resonance calculated, and a negative one means that the step gives out energy. Single points in PySCF, in a triple-zeta basis with diffuse functions (quadruple zeta for CCSD(T)), on ωB97X-D3(BJ) structures, with a shared spin–orbit shift and, unless the value is vertical, zero-point energy. A member may never have been made. Each ion has the lowest form that any start reached. Other isomers weren't searched for, and may lie lower. Thresholds of attachment aren't checked against measurements."], "members": [{"member": "e⁻ + ZrCp → Zr⁻ + Cp", "note": "The doublet of ZrCp lies too close to its quartet to be sure of its spin. One determinant may give only part of the spin–orbit lowering of the free Zr⁻, so thresholds that produce it may be too high.", "ωB97M-V": 3.69, "PBE0-D3(BJ)": 3.84, "r²SCAN-D4": 3.62, "B2GP-PLYP-D3(BJ)": 3.9, "CCSD(T)": 3.72}, {"member": "e⁻ + ZrCpMe → ZrMe⁻ + Cp", "note": "In the reference determinant of B2GP-PLYP-D3(BJ), ZrMe⁻ is a mixture of spins (⟨S²⟩ is 2.21, against 2.00 for a pure triplet), which makes B2GP-PLYP-D3(BJ) less sure.", "ωB97M-V": 3.87, "PBE0-D3(BJ)": 3.92, "r²SCAN-D4": 3.78, "B2GP-PLYP-D3(BJ)": 4.15, "CCSD(T)": 3.92}, {"member": "e⁻ + ZrCpMe2 → ZrMe2⁻ + Cp", "note": "In the reference determinant of B2GP-PLYP-D3(BJ), ZrMe2⁻ is a mixture of spins (⟨S²⟩ is 1.11, against 0.75 for a pure doublet), which makes B2GP-PLYP-D3(BJ) less sure.", "ωB97M-V": 3.91, "PBE0-D3(BJ)": 3.88, "r²SCAN-D4": 3.74, "B2GP-PLYP-D3(BJ)": 4.12, "CCSD(T)": 3.86}, {"member": "e⁻ + ZrCpMe3 → ZrMe3⁻ + Cp", "ωB97M-V": 4.05, "PBE0-D3(BJ)": 3.96, "r²SCAN-D4": 3.85, "B2GP-PLYP-D3(BJ)": 4.1}], "agreement": {"margin": 0.05, "all methods": {"on_each_member's_sign": {"agree": 4, "disagree": 0}, "on_each_pair's_order": {"agree": 2, "disagree": 0, "too_close_to_tell": 4}}, "PBE0-D3(BJ) against ωB97M-V": {"on_each_member's_sign": {"agree": 4, "disagree": 0}, "on_each_pair's_order": {"agree": 3, "disagree": 0, "too_close_to_tell": 3}, "mean_difference": 0.02, "mean_absolute_difference_as_percent_of_the_mean_size": 2.1, "mean_absolute_difference_in_changes_between_members_as_percent_of_their_mean_size": 71.4}, "r²SCAN-D4 against ωB97M-V": {"on_each_member's_sign": {"agree": 4, "disagree": 0}, "on_each_pair's_order": {"agree": 5, "disagree": 0, "too_close_to_tell": 1}, "mean_difference": -0.132, "mean_absolute_difference_as_percent_of_the_mean_size": 3.4, "mean_absolute_difference_in_changes_between_members_as_percent_of_their_mean_size": 42.0}, "B2GP-PLYP-D3(BJ) against ωB97M-V": {"on_each_member's_sign": {"agree": 4, "disagree": 0}, "on_each_pair's_order": {"agree": 3, "disagree": 0, "too_close_to_tell": 3}, "mean_difference": 0.188, "mean_absolute_difference_as_percent_of_the_mean_size": 4.8, "mean_absolute_difference_in_changes_between_members_as_percent_of_their_mean_size": 61.6}, "CCSD(T) against ωB97M-V": {"on_each_member's_sign": {"agree": 3, "disagree": 0}, "on_each_pair's_order": {"agree": 2, "disagree": 0, "too_close_to_tell": 1}, "mean_difference": 0.01, "mean_absolute_difference_as_percent_of_the_mean_size": 1.1, "mean_absolute_difference_in_changes_between_members_as_percent_of_their_mean_size": 45.5}}}]}